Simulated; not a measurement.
{"formula": "InPO4", "space_group": "Cmcm", "property": "point defect", "of": {"defect": "interstitial H"}, "method": {"name": "r²SCAN supercell at one k-point, searched from several starting structures in PBEsol, corrected for its size, and set against HSE06's band edges", "program": "VASP 6.6.1, with our DFT code for the band edges and the permittivity, and pydefect 0.10.1 for the correction", "known_error": "This sort of defect wasn't checked systematically, but donors' levels deeper than 0.1 eV were 0.4 eV from measured ones on average, and anion vacancies' 0.6 eV; formation energies were 0.5 eV off for Schottky and Frenkel pairs, nearly all in halides, and a like calculation of neutral oxygen vacancies was 0.8 eV off."}, "notes": ["Charges from +1 to −1 were calculated, in a supercell of 96 atoms whose images lie 10.7 Å apart. There, at one mean-value k-point, away from Γ, VASP relaxed twelve defect structures with PBEsol, and then, with r²SCAN, the best at each charge that the defect held. A relaxation stops, often at its first step in the second functional, once it is predicted to gain under 4 meV more in the first or 8 meV in the second, and that gain is counted. One that runs out of steps may have up to 50 meV left. The size correction (after Kumagai and Oba) uses a static permittivity of 6.1 to 11.8 by axis.", "Only its likeliest places were calculated, so a lower one may have been missed. Only the nearest neighbours are listed, so longer bonds may be left out. HSE06 often makes so wide a gap too narrow, by a few tenths of an eV or, in the widest, by over 2 eV, so levels may lie further from one edge or both than is given, and one just inside the true gap may be missed. The edges' error also passes into the formation energies of charged states, and of those with a shallow or localised carrier.", "The remaining notes are on the crystal's structure and ground state.", "The gap in r²SCAN is typically 20 to 30% too narrow, by our tests."], "values": {"host_band_gap_eV": 4.46, "stable_charges": [1, 0], "further_charges_may_be_stable": true, "transition_levels": [{"charges": "+1/0", "above_valence_band_eV": 4.02, "below_conduction_band_eV": 0.44, "kind": "electron localised at the defect"}], "formation_energy_with_fermi_level_at_valence_band_top_eV": {"+1": -2.09, "0": 1.94, "-1": 6.91}, "formation_energy_with_fermi_level_in_mid_gap_eV": 0.14, "growth_for_these_energies": {"favours_the_defect": "most", "chemical_potentials_from_elements_at_0_K_eV": {"H": -0.71}, "in_equilibrium_with": ["H₂ gas at 1000 K and 1 bar"]}, "unpaired_electrons": {"+1": 0, "0": 1}, "capture_of_a_carrier": {"charge_before": 0, "captures": "hole", "zero_phonon_line_eV": 4.02, "relaxation_energy_eV": 1.55, "mean_phonon_energy_meV": 68, "huang_rhys_factor": 22.7, "classical_barrier_to_nonradiative_capture_eV": 0.99, "emission_peak_if_radiative_eV": 2.48, "emission_width_at_300_K_eV": 0.82}}, "structure": {"cell": {"a": 5.334, "b": 8.029, "c": 6.813}, "sites": [["In", "4a", 0, 0, 0], ["P", "4c", 0, 0.3528, 0.25], ["O", "8f", 0, 0.2537, 0.0609], ["O", "8g", 0.239, 0.4666, 0.25]], "relaxed_in": "r²SCAN", "starting_structure": "a measured one from the Crystallography Open Database"}, "ground_state": {"method": "r²SCAN", "program": "our DFT code", "energy_above_hull_meV_per_atom": 0, "magnetic_order": "none"}, "notes_on_the_results": {"notes": ["Aligned by the mean electrostatic potential, HSE06's valence-band top lies 0.84 eV below r²SCAN's, and its conduction-band bottom 0.30 eV above r²SCAN's, whose gap is 3.32 eV with the supercell's settings. Unless it is said below, a deep level stays put while those edges move, so its depth changes by that edge's shift.", "At the level (+1/0) the electron is localised on a single In (one with 6 O neighbours). Its energy is taken from the orbital that it fills, in the distorted cell with that orbital empty, since r²SCAN would spread it out, and moves with the conduction-band bottom from r²SCAN to HSE06. It isn't known whether the defect can turn negative, since no starting structure put a second electron into the first one's distortion.", "At a charge of +1, it has 2 O at 1.18 to 1.24 Å. At a charge of 0 the defect has the localised electron. 53% of its orbital is on one In, with 20% in all on three O nearby. The In's 6 bonds to O, of 2.04 to 2.28 Å, lengthen by between 0.10 and 0.27 Å.", "At a charge of −1 it or the atoms near it can rearrange, but the best such structure that was found misses being stable by 0.51 eV where it comes nearest: it has 1 In at 1.63 Å, and one O atom has moved 1.1 Å away from it.", "At a charge of 0 the defect can capture a hole from the valence-band top, which frees 4.02 eV. The atoms then move, by 3.1 amu^½ Å in mass-weighted distance, and give 1.55 eV to phonons, so the emission peaks at 2.48 eV. Of that relaxation, 0.39 eV is the correction for the cell's size, mostly for the ions' polarisation beyond it. The motion and its forces are only those within the cell. By the forces that set off that motion, the phonons' mean energy is 68 meV, and so the Huang–Rhys factor is 23. That makes the band 0.76 eV wide at half its height in the cold, and 0.82 eV at 300 K. The two states' parabolas cross 0.99 eV up, which is the classical barrier to capture without light. Any error in HSE06's gap passes into these energies. Stiff modes rule the phonons' mean energy, so the Huang–Rhys factor is a lower bound. The hole is taken from its band's edge, though by this method it first traps itself in this crystal, by 0.65 eV, which would lower the zero-phonon line by as much. In our tests in GaN, this method's emission peaks were 0.15 to 0.9 eV too low.", "H₂ is taken as no richer than at 1000 K and 1 bar, and all else is at 0 K. Steam and hydrogen's other gaseous compounds are counted only as solids at 0 K, so in a crystal that hydrogen reduces easily the true formation energy is higher. With the Fermi level less than 2.09 eV above the valence-band top its energy is below zero, so it would form until it had pushed the Fermi level back."]}, "run_times": {"this_property": ["Our DFT code, r²SCAN single point (12 atoms, 60 k-points): 4 s on 4 vCPUs (AMD EPYC).", "Our DFT code, HSE06 single point with band energies (12 atoms, 48 k-points, bands at 1 k-point): 19 s on 16 vCPUs (AMD EPYC).", "Our DFT code, r²SCAN single point with band energies (12 atoms, 180 k-points, bands at 4 k-points): 6 s on 4 vCPUs (AMD EPYC).", "Our DFT code, r²SCAN DFPT Γ-point phonons, permittivity and Born charges with their ground state (12 atoms, 60 k-points, further k-points of its own for the field's response): 15 s on 16 vCPUs (AMD EPYC).", "pydefect, finite-size charge corrections, 15 runs: 2 to 4 s each on 4 vCPUs (AMD EPYC), summing to 41 s.", "Its runs, timed or not, include those on the perfect crystal, and any on an element, but not those behind its hull of competing phases."]}}